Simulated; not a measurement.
{"step": "Al(C2H5)Cl2* → Al(C2H5)Cl* + Cl*", "face": "θ-CuAl₂(001)", "about": "Part of a network of reactions for the thermal atomic layer deposition of CuAl2 on itself. The slab was cut from the crystal at rev-vdW-DF2's lattice (a = 6.044, c = 4.870 Å), and is 7.1 Å thick, with its lowest 55% of atoms held and Al outermost. In rev-vdW-DF2 it had the lowest surface energy of 29 endings of 9 low-index faces that aren't polar, each in its smallest cell, at chemical potentials midway between those of the film's equilibria with its two neighbouring solids. In rev-vdW-DF2's tests of this slab with Cl, CO and an adatom, a finer k-mesh than the energies' moved an energy of adsorption by up to 0.07 eV (5.8%), a wider cell (where the site was the same) by 0.02 eV (1.8%), and more held layers by 0.10 eV (8.0%), where the percentages are of those energies' mean size. The film is taken to be this form of the crystal, though it may grow in another, or be amorphous.", "method": "Plane-wave PAW DFT in our DFT code. rev-vdW-DF2 made the structures and vibrations, from starts that learned potentials proposed, and r²SCAN+rVV10, optB88-vdW and RPBE are single points on those structures. optB88-vdW is close kin to rev-vdW-DF2, so their agreement shows little, and RPBE has no dispersion, so it binds large fragments too weakly. A star marks what is adsorbed. Each fragment is alone in its cell on a clean face, where a film that grows is crowded and rough. Energies are electronic, with no zero-point energy unless they say so. The slab is Al64Cu24, with its lowest 48 atoms held, in a cell of 1.46 nm² by 27.5 Å, with a dipole correction. Its k-mesh is 3×3 for structures and 3×3 for energies, which are extrapolated from a Gaussian smearing of 0.2 eV. Each energy had a search for lower electronic states. rev-vdW-DF2's also tested for a magnet, and the other methods have spin only where it found one. Wavenumbers are with the slab held still, so by the reduced mass the stretch of a bond to one of its atoms is too low, by up to about half where that atom is much the lighter. Reactants and products are each at their lowest found, and apart, from runs that aren't among those timed here. Free molecules and solids were relaxed in rev-vdW-DF2 too, in cells and meshes of their own, and each method has one cutoff for them and the slab. Atoms count as bonded within 1.22 times the sum of their covalent radii plus 0.1 Å, and hollows of different stacking aren't told apart.", "search": "The learned potential PET-MAD began 18 scans and 40 guesses with the bonds half made, and refined the lowest, which it also tried at 24 other places. Another learned potential climbed from 32 copies of the lowest tops. DFT tried 4 of the lowest paths, and a lower one may exist. Moves between sites and conformers are taken to be faster than the step. One calculator jumped between all these structures, which is the likely cause of any warning on its trajectory's energy.", "known_errors": ["Against 15 barriers of small molecules on Ru, Rh, Ir and NiAl, derived from measurements (three are those of functionals that match molecular beams, one of them RPBE), the mean absolute error was 0.41 eV (46% of the mean size) in rev-vdW-DF2, 0.50 (55%) in r²SCAN+rVV10, 0.35 (39%) in optB88-vdW and 0.16 (18%) in RPBE. On average rev-vdW-DF2 put the 7 from the gas 0.56 eV (77%) too low, the 5 splittings on the surface 0.29 eV (31%) too low and the 3 recombinations 0.28 eV (22%) too high. In rev-vdW-DF2, 29 differences between them of over 0.2 eV (0.87 on average) were 58% off, and 86% had the right sign. So rev-vdW-DF2 missed our pass mark (0.2 eV and 25%, with differences under 50% off and 85% right in sign). RPBE met it. Trends between faces are barely tested. No measured case had a halogen, a precursor or a large ligand, or was on Mo or a silicide.", "In all 26 whole reactions that were checked against tabulated enthalpies (of metal halides, carbonyls and RuO₄), all four methods put the way from the gaseous precursor to the film too far uphill, by a mean 1.6 to 1.9 eV a molecule (47% to 57% of the mean size). Their spread doesn't show this error, and how it's shared among the steps is unknown.", "A random 162 steps were searched again on PET-MAD alone, about three times as hard and from another seed. In rev-vdW-DF2 its top was over 0.1 eV lower (about 14% of a typical barrier) in 24, and that much higher in 11. Only 10 of the lower ones were converged saddles that lead to the products, and those were at most 0.5 eV lower.", "As a test of the program alone, VASP made r²SCAN+rVV10 single points on the same structures for 1099 steps of smaller fragments without spin. Its barriers differed from our DFT code's by a mean 0.004 eV (0.6% of their mean size), and by at most 0.03."], "outcome": "The top is a saddle that was converged on DFT's forces, with a negative curvature along its mode. DFT relaxations from its two sides gave the structures before and after it. Those could stop at 0.05 eV/Å, so either may be a shelf and no true minimum.", "top_above_the_reactants_eV": {"rev-vdW-DF2": 0.28, "r²SCAN+rVV10": 0.44, "optB88-vdW": 0.26, "RPBE": 0.21, "range": "0.23 eV, 77% of their mean size (0.18 eV without RPBE)"}, "top_above_the_free_molecule_eV": {"rev-vdW-DF2": -1.41, "r²SCAN+rVV10": -1.37, "optB88-vdW": -1.51, "RPBE": -0.64, "range": "0.87 eV, 71% of their mean size (0.14 eV without RPBE)", "signs": "agree"}, "reaction_energy_eV": {"rev-vdW-DF2": 0.1, "r²SCAN+rVV10": 0.22, "optB88-vdW": 0.02, "RPBE": -0.04, "range": "0.26 eV, of values near zero (0.20 eV without RPBE)", "signs": "differ, but only by RPBE's"}, "rates": {"about": "By transition-state theory, at kT/h over the highest in free energy of the top and the two sides, with no tunnelling, diffusion or count of equivalent paths. Where two fragments meet, a constant is per site, and is to be multiplied by both coverages. The adsorbate's atoms vibrate harmonically on a rigid slab, with imaginary modes and those under 50 cm⁻¹ raised to that, which understates the entropy of what is loosely bound.", "°C": [200, 300, 400], "forward": {"rev-vdW-DF2_zero_point_change_to_the_top_eV": -0.02, "rev-vdW-DF2_prefactor_over_the_top_at_300_°C_per_s": "7.0e+12", "log10_rate_constant_per_s": {"rev-vdW-DF2": [10.0, 10.5, 10.9], "r²SCAN+rVV10": [8.4, 9.2, 9.8], "optB88-vdW": [10.3, 10.7, 11.1], "RPBE": [10.8, 11.2, 11.5], "range": [2.4, 2.0, 1.7], "range_without_RPBE": [1.9, 1.5, 1.3]}}, "backward": {"rev-vdW-DF2_zero_point_change_to_the_top_eV": -0.01, "rev-vdW-DF2_prefactor_over_the_top_at_300_°C_per_s": "4.1e+12", "log10_rate_constant_per_s": {"rev-vdW-DF2": [10.7, 11.1, 11.3], "r²SCAN+rVV10": [10.4, 10.8, 11.1], "optB88-vdW": [10.2, 10.6, 10.9], "RPBE": [10.1, 10.6, 10.9], "range": [0.6, 0.5, 0.4], "range_without_RPBE": [0.5, 0.5, 0.4]}}, "from_the_gas": {"about": "Of an ideal gas that is trapped at every collision, and then either leaves or takes this step, on 15 sites a nm².", "collisions_per_site_and_s_at_10_Pa": [7200.0, 6500.0, 6000.0], "log10_chance_per_collision": {"rev-vdW-DF2": [0.0, 0.0, 0.0], "r²SCAN+rVV10": [0.0, 0.0, 0.0], "optB88-vdW": [0.0, 0.0, 0.0], "RPBE": [0.0, -0.1, -0.3], "range": [0.0, 0.1, 0.3], "range_without_RPBE": [0.0, 0.0, 0.0]}}}, "in_rev-vdW-DF2": {"apart": {"Al(C2H5)Cl2*": "Al to 2 Al; Cl to 1 Al (×2)", "Al(C2H5)Cl*": "Al to 2 Al; Cl to 1 Al", "Cl*": "Cl to 1 Al"}, "along_the_path": {"before": {"eV_against_the_top_on_the_structures_mesh": -0.27, "parting_Al1–Cl10_Å": 2.35, "bonded": "Al to 1 Al; Cl to 1 Al (×2)"}, "top": {"eV_against_the_top_on_the_structures_mesh": 0.0, "parting_Al1–Cl10_Å": 3.22, "bonded": "Al to 3 Al; Cl to 1 Al (×2)"}, "after": {"eV_against_the_top_on_the_structures_mesh": -0.05, "parting_Al1–Cl10_Å": 4.03, "bonded": "Al to 3 Al; Cl to 1 Al (×2)"}}, "at_the_top": {"bonds_to_the_slab_Å": {"Al1–Al(s)": [2.55, 3.03, 3.08], "Cl9–Al(s)": [2.42], "Cl10–Al(s)": [2.23]}, "own_bonds_Å": {"Al1–C2": 1.97, "C2–C5": 1.54, "Al1–Cl9": 2.31}, "bader_charge_e": -1.34, "bader_charges_e": {"Al1": 1.08, "C2": -0.66, "C5": 0.03, "Cl9": -0.89, "Cl10": -0.84}, "work_function_eV": {"clean": 4.06, "with_it": 4.33}, "largest_move_of_a_slab_atom_Å": 0.45, "wavenumbers_cm-1": "71i 44 50 59 73 77 85 95 158 198 206 235 253 350 570 596 891 926 983 1156 1208 1363 1389 1439 1453 2916 2920 2955 2974 2980", "structure_Å": "Al1 0.00 0.00 2.33; C2 0.64 -0.76 4.03; H3 -0.10 -0.53 4.81; H4 1.57 -0.23 4.32; C5 0.89 -2.28 3.94; H6 1.65 -2.52 3.18; H7 1.23 -2.70 4.90; H8 -0.03 -2.82 3.66; Cl9 -0.29 2.28 2.56; Cl10 -3.20 -0.17 2.55; Al(s) 2.02 0.20 0.01; Al(s) -0.79 -1.00 0.12; Al(s) 0.13 2.13 0.18; Al(s) -3.73 0.02 0.39"}}, "notes": ["No barrier was sought between the gas and its adsorbed state."], "run_times": ["a search for a fragment's poses with the learned potential PET-MAD (98 atoms): 608 s on 16 vCPUs (AMD EPYC).", "a search for a step's saddles with the learned potential PET-MAD (98 atoms): 345 s on 16 vCPUs (AMD EPYC).", "rev-vdW-DF2 search for a saddle and its ends in our DFT code, with the learned potential PET-MAD choosing the steps, 2 runs (98 atoms): 696 to 1,369 s each on 16 vCPUs (AMD EPYC).", "rev-vdW-DF2 relaxation of a slab in our DFT code (88 atoms): 45 s on 16 vCPUs (AMD EPYC).", "rev-vdW-DF2 single point on a slab in our DFT code, with a search for lower electronic states, 3 runs (88 to 98 atoms): 40 to 349 s each on 16 vCPUs (AMD EPYC).", "r²SCAN+rVV10 single point on a slab in our DFT code, with a search for lower electronic states, 2 runs (88 to 98 atoms): 124 to 286 s each on 16 vCPUs (AMD EPYC).", "optB88-vdW single point on a slab in our DFT code, with a search for lower electronic states, 2 runs (88 to 98 atoms): 56 to 67 s each on 16 vCPUs (AMD EPYC).", "RPBE single point on a slab in our DFT code, with a search for lower electronic states, 2 runs (88 to 98 atoms): 32 to 57 s each on 16 vCPUs (AMD EPYC).", "searches for saddles and their ends with a learned potential, and not DFT (98 atoms): 24 s on one shared H100.", "rev-vdW-DF2 force constants of an adsorbate by finite differences in our DFT code, 2 runs (98 atoms): 819 to 861 s each on 16 vCPUs (AMD EPYC)."]}